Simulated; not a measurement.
{"formula": "Pd2OF2", "space_group": "P1", "property": "electric field gradients and quadrupole couplings", "method": {"name": "r²SCAN", "program": "dft", "known_error": "In our tests on 74 crystals, 83 quadrupole couplings of various elements lay typically 10% from the measured ones, and within 25% four times in five, though small ones can be far off."}, "notes": ["The gradients are for atoms at rest. Vzz is the tensor's principal value of largest size. A coupling is the size of eQVzz/h, for the isotope's tabulated quadrupole moment Q (Stone, IAEA, INDC(NDS)-0833, 2021). A site's number counts its element's sites in the structure's order."], "caution": "The crystal's structure or ground state is in some doubt; see the notes after the results.", "structure": {"cell": {"a": 4.698, "b": 5.317, "c": 5.832, "alpha": 77.74, "beta": 72.34, "gamma": 82.44}, "sites": [["Pd", "1a", 0, 0, 0], ["Pd", "1a", 0.1703, 0.5443, 0.6361], ["Pd", "1a", 0.4435, 0.3321, 0.9977], ["Pd", "1a", 0.684, 0.0355, 0.6287], ["O", "1a", 0.8459, 0.2898, 0.7746], ["O", "1a", 0.8827, 0.7715, 0.8281], ["F", "1a", 0.0348, 0.2498, 0.2081], ["F", "1a", 0.1801, 0.7157, 0.1953], ["F", "1a", 0.4566, 0.2985, 0.4303], ["F", "1a", 0.5204, 0.7744, 0.5094]], "relaxed_in": "r²SCAN", "starting_structure": "a calculated one from the Open Quantum Materials Database"}, "values": {"sites": {"Pd1": {"Vzz_1e21_V_per_m2": null}, "Pd2": {"Vzz_1e21_V_per_m2": null}, "Pd3": {"Vzz_1e21_V_per_m2": null}, "Pd4": {"Vzz_1e21_V_per_m2": null}, "O1": {"Vzz_1e21_V_per_m2": -5.18, "asymmetry": 0.58, "Vzz_axis": "at 81° to its shortest bond (to Pd)", "isotope": "17O", "quadrupole_coupling_size_MHz": 3.2, "highest_NQR_line_MHz": 0.909}, "O2": {"Vzz_1e21_V_per_m2": -10.1, "asymmetry": 0.47, "Vzz_axis": "at 76° to its shortest bond (to Pd)", "isotope": "17O", "quadrupole_coupling_size_MHz": 6.26, "highest_NQR_line_MHz": 1.8}, "F1": {"Vzz_1e21_V_per_m2": -13.1, "asymmetry": 0.32}, "F2": {"Vzz_1e21_V_per_m2": 15.0, "asymmetry": 0.51}, "F3": {"Vzz_1e21_V_per_m2": -13.7, "asymmetry": 0.28}, "F4": {"Vzz_1e21_V_per_m2": 16.5, "asymmetry": 0.51}}}, "ground_state": {"method": "r²SCAN", "program": "dft", "energy_above_hull_meV_per_atom": 134, "magnetic_order": "none"}, "notes_on_the_results": {"notes": ["In 10²¹ V/m², Vzz comes out as −14.9 (asymmetry 0.11) at Pd1, −13.6 (asymmetry 0.30) at Pd2, +20.3 (asymmetry 0.39) at Pd3 and −18.7 (asymmetry 0.10) at Pd4. That isn't given as a value, since it's what is left of large parts that cancel, on which our codes have disagreed.", "By Löwdin's projections, O1's p orbital along the axis of Vzz holds 1.69 electrons, and the two across it 1.57 each on average; O2's p orbital along the axis of Vzz holds 1.76 electrons, and the two across it 1.52 each on average. These counts move charge from anions to cations, so they compare only between sites with like neighbours, and to about 0.03 electron. In our tests such counts followed large changes of a gradient, but not always those of about 10%.", "The remaining notes are on the crystal's structure and ground state.", "Another structure of this formula, one from OQMD in space group I4_1/amd, lies 26 meV per atom below the crystal.", "In r²SCAN, a gap as narrow as this crystal's is often half the real one, or less."]}, "run_times": {"this_property": ["r²SCAN single point with electric field gradients (10 atoms, 294 k-points): 17 s on 16 vCPUs (Intel Xeon).", "r²SCAN single point (10 atoms, 294 k-points): 12 s on 16 vCPUs (AMD EPYC).", "Together these used 7.7 vCPU-minutes."]}}